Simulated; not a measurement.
{"formula": "LaCu2Sb2O4S2", "space_group": "I4/mmm", "property": "optical response and colour of a metal", "method": {"name": "r²SCAN+rVV10", "program": "dft", "known_error": "In our tests on 21 metals, its reflectance near 633 nm missed the measured one by 4 percentage points in the median, but by 19 to 28 in copper, TiN and AuAl₂, and in an earlier test by 38 in VN."}, "notes": ["The spectrum is that of independent particles, without local fields or spin–orbit coupling. The free electrons' damping isn't calculated, but taken as 0.1 eV. The transitions between bands are smeared by 0.1 eV, and their lifetimes, which would smooth peaks and dips, are left out.", "A reflectance is a flat surface's at normal incidence, and the colour is that of its mirror reflection in daylight. They and ε are means over polarisations. The film is free-standing and has that mean ε, and the sunlight is AM1.5G. The sphere is far smaller than the wavelength, and a value for a range is a mean over photon energy. The dip is the lowest clear local minimum from 390 to 750 nm, and its place is only rough.", "Local fields would change ε most for light polarised perpendicular to its layers. r²SCAN+rVV10 misplaces the f levels of La, so the transitions from or to them are unreliable.", "The lowest plasmon is taken as the first energy at which ε₁ rises through zero with an ε₂ under 2, or under 5 if that zero is sharp. The strongest peak of energy loss can lie far higher."], "values": {"unscreened_plasma_energy_of_free_electrons_eV": 1.78, "least_unscreened_plasma_energy_over_polarisations_eV": 0.47, "polarisation_of_plasmon_and_onset": "across c", "lowest_plasmon_eV": 0.95, "interband_onset_eV": null, "width_of_clear_window_above_plasmon_eV": 0.17, "reflectance_percent": {"450 nm": 24, "550 nm": 26, "633 nm": 24, "650 nm": 24}, "permittivity_at_633_nm": {"ε1": 7.6, "ε2": 3.2}, "dip_in_reflectance": {"wavelength_nm": 490, "reflectance_percent": 20}, "interband_ε2": {"0.5 eV": 8.5, "0.75 eV": 0.55, "1 eV": 0.86, "1.25 eV": 1.9, "1.5 eV": 1.7, "2 eV": 3.3, "3 eV": 3.3, "5 eV": 4.4}, "colour_CIELAB": {"L*": 57, "a*": 1, "b*": 3, "C*": 3}, "sunlight_absorbed_by_an_opaque_piece_percent": 74, "daylight_through_a_10_nm_film_percent": 62, "width_of_hyperbolic_range_eV": 0.52, "absorption_of_a_small_sphere_in_water_um2_per_um3": {"400 to 700 nm": 7.6, "700 to 1350 nm": 3.2}, "mean_interband_ε2_from_800_to_2500_nm": 1.7}, "structure": {"cell": {"a": 3.814, "c": 23.829}, "sites": [["La", "2a", 0, 0, 0], ["Cu", "4d", 0, 0.5, 0.25], ["Sb", "4e", 0, 0, 0.3916], ["O", "8g", 0, 0.5, 0.0656], ["S", "4e", 0, 0, 0.1933]], "relaxed_in": "r²SCAN+rVV10", "starting_structure": "a calculated one from the Alexandria database"}, "ground_state": {"method": "r²SCAN+rVV10", "program": "dft", "energy_above_hull_meV_per_atom": 68, "magnetic_order": "none"}, "notes_on_the_results": {"notes": ["The free electrons' plasma energy is 1.78 eV (2.2 across c and 0.5 along c). The plasmon is given for light polarised across c, where the crystal conducts best. With the transitions between bands, the lowest plasmon lies at 0.95 eV, where that polarisation's ε₁ rises through zero and ε₂, with the free electrons' part, is 0.72. By axis, the lowest plasmons are: 0.95 eV across c and none under 8 eV along c.", "Up to 8 eV, the mean ε₂ of the transitions between bands has local peaks of 4.9 at 2.2 eV, 8.5 at 4.0 eV and 7.0 at 6.6 eV. For light polarised across c, the ε₂ of the transitions between bands is already over 1 at 0.3 eV, the lowest energy that is looked at, so no onset is given. But it falls under 1 higher up. Counting only energies below 5 eV, it stays there longest from 0.69 eV, and that stretch ends at 1.12 eV. It stays under 1 from the plasmon up to 1.12 eV, which is a clear window of 0.17 eV.", "At 633 nm, depending on the polarisation, it reflects 26% across c and 21% along c, a contrast of 4 points by the unrounded values.", "Between 0.5 and 5 eV, a small sphere of it in water absorbs with its most prominent peak at 0.84 eV, where its cross-section for each volume is 67 μm² per μm³ and ε is −3.3 + 0.85i for the polarisation that absorbs most. The sphere's plasmon needs ε₁ near −3.5 and a small ε₂.", "From 0.40 eV to 0.92 eV the crystal is hyperbolic: ε₁ is negative for one polarisation and positive for another, and in both larger in size than ε₂. The loss matters least at 0.76 eV, where ε is −6.8 + 1.3i across c and 8.6 + 0.97i along c. Its lower end is set by the negative ε₁, and just beyond it ε is −40 + 43i across c. Its upper end is set by the negative ε₁, and just beyond it ε is −0.56 + 0.71i across c."]}, "run_times": {"this_property": ["r²SCAN+rVV10 single point with independent-particle optics (11 atoms, 400 k-points, 100-point k-mesh for the optics, 123 bands, k·p interpolation between the k-points): 1.9 min on 4 vCPUs (Intel Xeon)."]}}